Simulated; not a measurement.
{"formula": "TmPt3", "space_group": "Pm-3m", "property": "relaxed structure and ground state", "method": {"name": "r²SCAN+D3", "program": "our DFT code", "in_general": "The crystal is relaxed with density functional theory in our DFT code, a plane-wave PAW code, using r²SCAN+D3, with spin. That is r²SCAN, a meta-GGA functional, with the D3(BJ) correction for dispersion forces. DFT starts from a learned potential's guess (PET-MAD or PET-OMat) where that lies near the starting structure, and from the starting structure too where the guess goes far. A few collinear magnetic orders are tried wherever a moment survives, and the relaxation keeps the starting symmetry unless such an order lowers it. All this is at 0 K, for perfectly ordered crystals, without zero-point energy, spin–orbit coupling or a Hubbard U. D3 adds an attraction between pairs of atoms, whose strength goes by their elements and their numbers of neighbours. It is used with Becke–Johnson damping and without its three-body term. D4 has one, but its pair terms differ too, since they depend on charges and have other fitted numbers. In the binding between layers, chains or molecules, that difference outweighed the triples in about half of 38 crystals that we compared. For some elements the pairs' strength can change abruptly with the number of neighbours, which put steps of up to 75 meV per atom in the energies of their measured crystals as we scaled the cells. Such steps turned up with Cr, Mn, Fe, Co, Ni, Ge, Mo, Tc, Ru, Pd, In, Sn, W, Re, Tl and Pb, though seldom with some of them.", "caveats": ["Holding 4f in the core leaves false steps in formation energy. Beyond La's own error against measurement, our sesquioxides in plain r²SCAN are bound too weakly by 0.4 eV for each Pr, 0.25 for Nd and 0.1 for Sm, and too strongly by up to 0.1 for Tb to Er and 0.2 for Tm.", "The steps are smaller in alloys. The energy above competing phases mostly cancels these steps. A frozen 4f shell overstates the lanthanides' contraction. In our r²SCAN tests against measured cells, insulators' volumes were typically 2% too large with Pr or Nd and 1 to 2% too small with Dy to Tm, against 0.5% too large with Y, La or Lu.", "Our PAW files hold the 4f electrons of Tm in the core, as those of a trivalent ion, so its 4f moments and levels are left out unless a method treats that shell by name."]}, "notes": ["Tm is calculated as trivalent, with its 4f electrons held in the core, so their moment and levels are left out. Its PAW file is pslibrary's, regenerated by Quantum ESPRESSO 7.5's atomic code with an added f projector that was set by agreement with VASP.", "Holding 4f in the core leaves false steps in formation energy. Beyond La's own error against measurement, our sesquioxides in plain r²SCAN are bound too weakly by 0.4 eV for each Pr, 0.25 for Nd and 0.1 for Sm, and too strongly by up to 0.1 for Tb to Er and 0.2 for Tm. Gd's and Lu's, with 4f in the valence, are 0.15 and 0.2 too weak on that scale. The steps are smaller in alloys. The energy above competing phases mostly cancels these steps. A frozen 4f shell overstates the lanthanides' contraction. In our r²SCAN tests against measured cells, insulators' volumes were typically 2% too large with Pr or Nd and 1 to 2% too small with Dy to Tm, against 0.5% too large with Y, La or Lu."], "structure": {"cell": {"a": 4.035}, "sites": [["Tm", "1a", 0, 0, 0], ["Pt", "3c", 0, 0.5, 0.5]], "relaxed_in": "r²SCAN+D3", "starting_structure": "a measured one from the Crystallography Open Database", "before_relaxation": {"space_group": "Pm-3m", "cell": {"a": 4.04}, "sites": [["Tm", "1a", 0, 0, 0], ["Pt", "3c", 0, 0.5, 0.5]]}}, "values": {"volume_Å3_per_atom": 16.42, "density_g_per_cm3": 19.07, "formation_energy_eV_per_atom": -1.179, "band_gap_eV": 0.0, "magnetic_order_without_4f_moments": "none"}, "measured": ["Measured at an unlisted temperature: a = 4.040 Å (Erdmann and Keller, Journal of Solid State Chemistry 7, 40, 1973; COD 1523571). The relaxed volume is 0.4% smaller."], "notes_on_the_results": {"notes": ["Relaxed TmPt₃: space group Pm-3m, 4 atoms in the primitive cell, 16.42 Å³ per atom, 19.07 g/cm³", "Neighbours: Tm has 12 Pt at 2.85 Å [cuboctahedron]. Pt has 4 Tm at 2.85 Å and 8 Pt at 2.85 Å [cuboctahedron].", "Formation energy: −1.179 eV per atom, from hcp Tm (space group P6_3/mmc, with weak ferromagnetic 5d moments in r²SCAN+D3) and fcc Pt (space group Fm-3m).", "Magnetism: no moments. No lower state came from starting with parallel spins. Tm's 4f moment is left out, since its 4f electrons are held in the core.", "Band gap (r²SCAN+D3): none, so it is a metal. The density of states at the Fermi level, averaged over about 0.1 eV, is 0.71 per eV per atom."]}, "run_times": {"this_calculation": ["Our DFT code, r²SCAN+D3 single point, 4 runs (4 atoms): from 3 s (128 k-points, spin-polarised) to 4 s (500 k-points, spin-polarised, light settings) on 4 vCPUs (AMD EPYC), summing to 13 s.", "Our DFT code, r²SCAN+D3 relaxation, 2 runs (4 atoms, 5 steps): 4 s (9×9×9 k-mesh) and 8 s (3,456 k-points) on 4 vCPUs (AMD EPYC).", "Our DFT code, r²SCAN+D3 single point with band energies (4 atoms, 686 k-points, bands at 140 k-points): 7 s on 4 vCPUs (AMD EPYC).", "s-dftd3, D3 dispersion energies at several volumes (4 atoms): 1 s on 4 vCPUs (AMD EPYC).", "Together these used 2.2 vCPU-minutes."]}}